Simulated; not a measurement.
{"material": "amorphous B₀.₉Sc₀.₁O₁.₅ on GaN", "family": "amorphous insulators on GaN and silicon carbide", "design": {"channel": "GaN", "host": "B", "guest": "Sc", "share": 0.1, "nitrogen": 0}, "what": "one periodic stack of amorphous B₀.₉Sc₀.₁O₁.₅ and GaN(0001), with two interfaces", "formula": "Ga120Sc5B49H18N120O90", "method": "Quenched from the melt with the learned potential PET-MAD, and partly relaxed in r²SCAN with the channel's inner planes held. The barriers use this stack's line-up, HSE06 edges for the channel, and dielectric-dependent PBE0 edges for the vibrating glass. The channel is two mirrored halves, whose backs are capped with hydrogen and face each other across a gap.", "check_against_measurements": {"summary": "Barriers for holes were compared with 18 photoemission values from three groups, mostly of simple oxides on GaN. A change of insulator within one group's values was 0.63 eV off, against 1.03 eV for predicting no change, but among the metal oxides alone it was hardly better than predicting no change. Barriers for electrons failed the same check (1.6 eV off, no better than no change), and oxynitrides, the interface's own dipole and the other properties are unchecked.", "properties": {"barrier for holes": {"bar": "missed, with an error in a change of 0.63 eV, where 0.5 was allowed and predicting no change gives 1.03", "least_change_taken_as_resolved": "0.65 eV"}}, "failed": {"barrier for electrons": "an error in a change of 1.63 eV, against a bar of 0.50 and 1.60 for predicting no change"}}, "known_limit": "Against 12 measured cases on GaN and SiC, ten of this method's conduction edges were within about 0.8 eV, as often high as low. MgO's was about 3 eV too low, and that of an oxide of Al and Ti 1.5 eV too high. So a change in the barrier for electrons between insulators was no better than predicting none.", "caveats": ["By our own rule, a cell is partly crystallised if its cations' strongest Bragg peak is over half a perfect crystal's. Glassy ones have 0.15 to 0.4 of it, and some lie between.", "The hybrid's gaps of these glasses can miss those of real films by about 2 eV either way. Silica's is 9.9 eV against a measured 8.9 (Afanas'ev and Stesmans, 2000), and MgO's barriers on GaN are 2.3 eV for holes and 0.1 for electrons, against a measured 1.2 and 2.8 (Supardan and colleagues, 2019)."], "quench_ps": 13.8, "partly_crystallised": false, "strongest_bragg_peak_of_the_cations": 0.141, "barriers_ev": {"electrons": 4.114, "holes": 2.631}, "r2scan_gap_at_one_k_point_ev": 1.789, "largest_force_left_ev_angstrom": 0.093, "structure_from_learned_potential": {"lattice_angstrom": [[9.567, 5.524, 0.0], [-9.567, 5.524, 0.0], [0.0, 0.0, 48.025]], "sites_fractional": [["Ga", 0.9998, 0.4957, 0.5769], ["Ga", 0.1662, 0.8288, 0.5845], ["Ga", 0.9884, 0.9929, 0.5853], ["Ga", 0.172, 0.3267, 0.5831], ["Ga", 0.3352, 0.6646, 0.5826], ["Ga", 0.3301, 0.1658, 0.5822], ["Ga", 0.4979, 0.5122, 0.5835], ["Ga", 0.6626, 0.8333, 0.586], ["Ga", 0.494, 0.0059, 0.5832], ["Ga", 0.6669, 0.3336, 0.5838], ["Ga", 0.8262, 0.6601, 0.5851], ["Ga", 0.8259, 0.1654, 0.5851], ["N", 0.1659, 0.6635, 0.5698], ["N", 0.3254, 0.9977, 0.5695], ["N", 0.1585, 0.155, 0.5702], ["N", 0.3264, 0.4964, 0.5686], ["N", 0.4976, 0.8385, 0.5718], ["N", 0.4999, 0.3396, 0.5726], ["N", 0.6696, 0.6719, 0.5699], ["N", 0.8301, 0.004, 0.5703], ["N", 0.6631, 0.168, 0.5699], ["N", 0.8335, 0.4976, 0.57], ["N", 0.9966, 0.8265, 0.5728], ["N", 0.0023, 0.3286, 0.5718], ["Ga", 0.1682, 0.668, 0.5291], ["Ga", 0.3323, 0.9994, 0.5296], ["Ga", 0.1647, 0.164, 0.5299], ["Ga", 0.3325, 0.4995, 0.5291], ["Ga", 0.5013, 0.8348, 0.5307], ["Ga", 0.5002, 0.3349, 0.5306], ["Ga", 0.6675, 0.6684, 0.5301], ["Ga", 0.833, 0.0004, 0.5305], ["Ga", 0.6666, 0.1666, 0.5299], ["Ga", 0.8319, 0.5003, 0.5292], ["Ga", 0.9995, 0.8327, 0.5312], ["Ga", 0.0003, 0.3303, 0.5298], ["N", 0.0, 0.5, 0.5168], ["N", 0.1667, 0.8333, 0.5168], ["N", 0.0, 0.0, 0.5168], ["N", 0.1667, 0.3333, 0.5168], ["N", 0.3333, 0.6667, 0.5168], ["N", 0.3333, 0.1667, 0.5168], ["N", 0.5, 0.5, 0.5168], ["N", 0.6667, 0.8333, 0.5168], ["N", 0.5, 0.0, 0.5168], ["N", 0.6667, 0.3333, 0.5168], ["N", 0.8333, 0.6667, 0.5168], ["N", 0.8333, 0.1667, 0.5168], ["Ga", 0.0, 0.5, 0.4761], ["Ga", 0.1667, 0.8333, 0.4761], ["Ga", 0.0, 0.0, 0.4761], ["Ga", 0.1667, 0.3333, 0.4761], ["Ga", 0.3333, 0.6667, 0.4761], ["Ga", 0.3333, 0.1667, 0.4761], ["Ga", 0.5, 0.5, 0.4761], ["Ga", 0.6667, 0.8333, 0.4761], ["Ga", 0.5, 0.0, 0.4761], ["Ga", 0.6667, 0.3333, 0.4761], ["Ga", 0.8333, 0.6667, 0.4761], ["Ga", 0.8333, 0.1667, 0.4761], ["N", 0.1667, 0.6667, 0.4627], ["N", 0.3333, 1.0, 0.4627], ["N", 0.1667, 0.1667, 0.4627], ["N", 0.3333, 0.5, 0.4627], ["N", 0.5, 0.8333, 0.4627], ["N", 0.5, 0.3333, 0.4627], ["N", 0.6667, 0.6667, 0.4627], ["N", 0.8333, 1.0, 0.4627], ["N", 0.6667, 0.1667, 0.4627], ["N", 0.8333, 0.5, 0.4627], ["N", 0.0, 0.8333, 0.4627], ["N", 1.0, 0.3333, 0.4627], ["Ga", 0.1667, 0.6667, 0.422], ["Ga", 0.3333, 1.0, 0.422], ["Ga", 0.1667, 0.1667, 0.422], ["Ga", 0.3333, 0.5, 0.422], ["Ga", 0.5, 0.8333, 0.422], ["Ga", 0.5, 0.3333, 0.422], ["Ga", 0.6667, 0.6667, 0.422], ["Ga", 0.8333, 1.0, 0.422], ["Ga", 0.6667, 0.1667, 0.422], ["Ga", 0.8333, 0.5, 0.422], ["Ga", 0.0, 0.8333, 0.422], ["Ga", 1.0, 0.3333, 0.422], ["N", 0.0, 0.5, 0.4087], ["N", 0.1667, 0.8333, 0.4087], ["N", 0.0, 0.0, 0.4087], ["N", 0.1667, 0.3333, 0.4087], ["N", 0.3333, 0.6667, 0.4087], ["N", 0.3333, 0.1667, 0.4087], ["N", 0.5, 0.5, 0.4087], ["N", 0.6667, 0.8333, 0.4087], ["N", 0.5, 0.0, 0.4087], ["N", 0.6667, 0.3333, 0.4087], ["N", 0.8333, 0.6667, 0.4087], ["N", 0.8333, 0.1667, 0.4087], ["Ga", 0.0, 0.5, 0.3679], ["Ga", 0.1667, 0.8333, 0.3679], ["Ga", 0.0, 0.0, 0.3679], ["Ga", 0.1667, 0.3333, 0.3679], ["Ga", 0.3333, 0.6667, 0.3679], ["Ga", 0.3333, 0.1667, 0.3679], ["Ga", 0.5, 0.5, 0.3679], ["Ga", 0.6667, 0.8333, 0.3679], ["Ga", 0.5, 0.0, 0.3679], ["Ga", 0.6667, 0.3333, 0.3679], ["Ga", 0.8333, 0.6667, 0.3679], ["Ga", 0.8333, 0.1667, 0.3679], ["N", 0.1667, 0.6667, 0.3546], ["N", 0.3333, 1.0, 0.3546], ["N", 0.1667, 0.1667, 0.3546], ["N", 0.3333, 0.5, 0.3546], ["N", 0.5, 0.8333, 0.3546], ["N", 0.5, 0.3333, 0.3546], ["N", 0.6667, 0.6667, 0.3546], ["N", 0.8333, 1.0, 0.3546], ["N", 0.6667, 0.1667, 0.3546], ["N", 0.8333, 0.5, 0.3546], ["N", 0.0, 0.8333, 0.3546], ["N", 1.0, 0.3333, 0.3546], ["H", 0.3333, 1.0, 0.3333], ["H", 0.1667, 0.1667, 0.3333], ["H", 0.3333, 0.5, 0.3333], ["H", 0.5, 0.8333, 0.3333], ["H", 0.6667, 0.6667, 0.3333], ["H", 0.6667, 0.1667, 0.3333], ["H", 0.8333, 0.5, 0.3333], ["H", 0.0, 0.8333, 0.3333], ["H", 1.0, 0.3333, 0.3333], ["Ga", 0.9988, 0.501, 0.9988], ["Ga", 0.1673, 0.8275, 0.0006], ["Ga", 0.9999, 0.9991, 0.9986], ["Ga", 0.1632, 0.3312, 0.0], ["Ga", 0.3284, 0.6584, 0.0002], ["Ga", 0.3322, 0.163, 0.9979], ["Ga", 0.4971, 0.495, 0.0039], ["Ga", 0.6667, 0.8238, 0.0007], ["Ga", 0.5044, 0.0054, 0.9976], ["Ga", 0.6693, 0.3291, 0.003], ["Ga", 0.8304, 0.6598, 0.9995], ["Ga", 0.8289, 0.1617, 0.0014], ["N", 0.1654, 0.6611, 0.0145], ["N", 0.3335, 0.9977, 0.0122], ["N", 0.1657, 0.1645, 0.0124], ["N", 0.3311, 0.4946, 0.0149], ["N", 0.4992, 0.8308, 0.0107], ["N", 0.499, 0.3278, 0.0132], ["N", 0.6667, 0.661, 0.015], ["N", 0.8319, 0.9944, 0.0132], ["N", 0.6656, 0.162, 0.0159], ["N", 0.835, 0.5004, 0.0141], ["N", 0.9976, 0.8302, 0.0116], ["N", 0.9961, 0.3322, 0.0125], ["Ga", 0.1663, 0.6656, 0.0543], ["Ga", 0.3343, 0.0002, 0.0531], ["Ga", 0.1669, 0.1664, 0.0533], ["Ga", 0.3325, 0.4995, 0.0547], ["Ga", 0.4998, 0.8338, 0.0529], ["Ga", 0.4994, 0.3316, 0.0542], ["Ga", 0.6676, 0.6666, 0.0549], ["Ga", 0.8335, 0.9994, 0.0539], ["Ga", 0.6663, 0.1653, 0.055], ["Ga", 0.8345, 0.5008, 0.0543], ["Ga", 0.9995, 0.8331, 0.0532], ["Ga", 0.9995, 0.3339, 0.0535], ["N", 0.0, 0.5, 0.0674], ["N", 0.1667, 0.8333, 0.0674], ["N", 0.0, 0.0, 0.0674], ["N", 0.1667, 0.3333, 0.0674], ["N", 0.3333, 0.6667, 0.0674], ["N", 0.3333, 0.1667, 0.0674], ["N", 0.5, 0.5, 0.0674], ["N", 0.6667, 0.8333, 0.0674], ["N", 0.5, 0.0, 0.0674], ["N", 0.6667, 0.3333, 0.0674], ["N", 0.8333, 0.6667, 0.0674], ["N", 0.8333, 0.1667, 0.0674], ["Ga", 0.0, 0.5, 0.1082], ["Ga", 0.1667, 0.8333, 0.1082], ["Ga", 0.0, 0.0, 0.1082], ["Ga", 0.1667, 0.3333, 0.1082], ["Ga", 0.3333, 0.6667, 0.1082], ["Ga", 0.3333, 0.1667, 0.1082], ["Ga", 0.5, 0.5, 0.1082], ["Ga", 0.6667, 0.8333, 0.1082], ["Ga", 0.5, 0.0, 0.1082], ["Ga", 0.6667, 0.3333, 0.1082], ["Ga", 0.8333, 0.6667, 0.1082], ["Ga", 0.8333, 0.1667, 0.1082], ["N", 0.1667, 0.6667, 0.1215], ["N", 0.3333, 1.0, 0.1215], ["N", 0.1667, 0.1667, 0.1215], ["N", 0.3333, 0.5, 0.1215], ["N", 0.5, 0.8333, 0.1215], ["N", 0.5, 0.3333, 0.1215], ["N", 0.6667, 0.6667, 0.1215], ["N", 0.8333, 1.0, 0.1215], ["N", 0.6667, 0.1667, 0.1215], ["N", 0.8333, 0.5, 0.1215], ["N", 0.0, 0.8333, 0.1215], ["N", 1.0, 0.3333, 0.1215], ["Ga", 0.1667, 0.6667, 0.1622], ["Ga", 0.3333, 1.0, 0.1622], ["Ga", 0.1667, 0.1667, 0.1622], ["Ga", 0.3333, 0.5, 0.1622], ["Ga", 0.5, 0.8333, 0.1622], ["Ga", 0.5, 0.3333, 0.1622], ["Ga", 0.6667, 0.6667, 0.1622], ["Ga", 0.8333, 1.0, 0.1622], ["Ga", 0.6667, 0.1667, 0.1622], ["Ga", 0.8333, 0.5, 0.1622], ["Ga", 0.0, 0.8333, 0.1622], ["Ga", 1.0, 0.3333, 0.1622], ["N", 0.0, 0.5, 0.1756], ["N", 0.1667, 0.8333, 0.1756], ["N", 0.0, 0.0, 0.1756], ["N", 0.1667, 0.3333, 0.1756], ["N", 0.3333, 0.6667, 0.1756], ["N", 0.3333, 0.1667, 0.1756], ["N", 0.5, 0.5, 0.1756], ["N", 0.6667, 0.8333, 0.1756], ["N", 0.5, 0.0, 0.1756], ["N", 0.6667, 0.3333, 0.1756], ["N", 0.8333, 0.6667, 0.1756], ["N", 0.8333, 0.1667, 0.1756], ["Ga", 0.0, 0.5, 0.2163], ["Ga", 0.1667, 0.8333, 0.2163], ["Ga", 0.0, 0.0, 0.2163], ["Ga", 0.1667, 0.3333, 0.2163], ["Ga", 0.3333, 0.6667, 0.2163], ["Ga", 0.3333, 0.1667, 0.2163], ["Ga", 0.5, 0.5, 0.2163], ["Ga", 0.6667, 0.8333, 0.2163], ["Ga", 0.5, 0.0, 0.2163], ["Ga", 0.6667, 0.3333, 0.2163], ["Ga", 0.8333, 0.6667, 0.2163], ["Ga", 0.8333, 0.1667, 0.2163], ["N", 0.1667, 0.6667, 0.2296], ["N", 0.3333, 1.0, 0.2296], ["N", 0.1667, 0.1667, 0.2296], ["N", 0.3333, 0.5, 0.2296], ["N", 0.5, 0.8333, 0.2296], ["N", 0.5, 0.3333, 0.2296], ["N", 0.6667, 0.6667, 0.2296], ["N", 0.8333, 1.0, 0.2296], ["N", 0.6667, 0.1667, 0.2296], ["N", 0.8333, 0.5, 0.2296], ["N", 0.0, 0.8333, 0.2296], ["N", 1.0, 0.3333, 0.2296], ["H", 0.3333, 1.0, 0.2509], ["H", 0.1667, 0.1667, 0.2509], ["H", 0.3333, 0.5, 0.2509], ["H", 0.5, 0.8333, 0.2509], ["H", 0.6667, 0.6667, 0.2509], ["H", 0.6667, 0.1667, 0.2509], ["H", 0.8333, 0.5, 0.2509], ["H", 0.0, 0.8333, 0.2509], ["H", 1.0, 0.3333, 0.2509], ["B", 0.2293, 0.443, 0.836], ["O", 0.003, 0.155, 0.7044], ["O", 0.2061, 0.813, 0.621], ["Sc", 0.4974, 0.9732, 0.7303], ["O", 0.1834, 0.6075, 0.713], ["O", 0.523, 0.8615, 0.8699], ["O", 0.0588, 0.9136, 0.8113], ["Sc", 0.4833, 0.5085, 0.6855], ["B", 0.1049, 0.7219, 0.8334], ["Sc", 0.7829, 0.9763, 0.9393], ["O", 0.1637, 0.0833, 0.9254], ["B", 0.2107, 0.6141, 0.8035], ["O", 0.3117, 0.6672, 0.6223], ["B", 0.0845, 0.6922, 0.9046], ["O", 0.6615, 0.6432, 0.7896], ["O", 0.0042, 0.5478, 0.9602], ["O", 0.9777, 0.0118, 0.9607], ["B", 0.1117, 0.0359, 0.7967], ["B", 0.656, 0.4037, 0.8281], ["B", 0.2405, 0.8989, 0.7232], ["B", 0.0898, 0.6494, 0.7188], ["O", 0.6402, 0.0085, 0.91], ["O", 0.6894, 0.4116, 0.8972], ["O", 0.4927, 0.6263, 0.6115], ["B", 0.958, 0.8242, 0.8288], ["B", 0.031, 0.0479, 0.7023], ["O", 0.2714, 0.6959, 0.7813], ["O", 0.1028, 0.6246, 0.8167], ["O", 0.7161, 0.695, 0.6991], ["O", 0.97, 0.0731, 0.8456], ["O", 0.953, 0.9636, 0.6226], ["B", 0.2612, 0.2349, 0.6348], ["B", 0.4057, 0.7521, 0.7684], ["B", 0.6223, 0.607, 0.8164], ["B", 0.6727, 0.1025, 0.6759], ["B", 0.2663, 0.206, 0.6883], ["O", 0.3239, 0.9126, 0.7014], ["O", 0.537, 0.6009, 0.8795], ["O", 0.698, 0.3599, 0.6233], ["B", 0.7256, 0.6766, 0.728], ["O", 0.8894, 0.2802, 0.716], ["O", 0.7091, 0.9, 0.6213], ["O", 0.4876, 0.9116, 0.7736], ["B", 0.265, 0.4835, 0.9526], ["B", 0.4057, 0.6161, 0.6328], ["O", 0.9515, 0.559, 0.7143], ["B", 0.7736, 0.2649, 0.7299], ["B", 0.1217, 0.6737, 0.9508], ["B", 0.3191, 0.6388, 0.72], ["O", 0.7814, 0.7109, 0.8899], ["O", 0.324, 0.5003, 0.8568], ["O", 0.2416, 0.3191, 0.6175], ["O", 0.1314, 0.8167, 0.8908], ["B", 0.8917, 0.1741, 0.7017], ["O", 0.5261, 0.5361, 0.9656], ["B", 0.6755, 0.6534, 0.9547], ["B", 0.6883, 0.4865, 0.6358], ["O", 0.9272, 0.91, 0.7023], ["B", 0.4784, 0.5306, 0.9383], ["O", 0.8416, 0.8313, 0.8353], ["O", 0.6965, 0.7888, 0.9625], ["O", 0.3989, 0.1397, 0.7839], ["O", 0.7934, 0.1384, 0.9634], ["O", 0.3922, 0.7599, 0.7375], ["O", 0.3578, 0.8275, 0.6583], ["Sc", 0.802, 0.454, 0.9332], ["B", 0.5227, 0.1904, 0.7979], ["B", 0.6251, 0.302, 0.8758], ["O", 0.7284, 0.9633, 0.8429], ["O", 0.2198, 0.8255, 0.8458], ["O", 0.9416, 0.0506, 0.9152], ["O", 0.1624, 0.0312, 0.7709], ["O", 0.1712, 0.3569, 0.9623], ["B", 0.5865, 0.9028, 0.8446], ["O", 0.3819, 0.5708, 0.712], ["B", 0.3948, 0.9499, 0.6744], ["O", 0.5839, 0.3272, 0.8058], ["O", 0.2981, 0.6108, 0.9632], ["O", 0.9508, 0.5846, 0.901], ["B", 0.5997, 0.6878, 0.7703], ["O", 0.224, 0.2146, 0.6612], ["B", 0.2939, 0.0575, 0.7665], ["O", 0.5508, 0.068, 0.9617], ["O", 0.7133, 0.3708, 0.8497], ["O", 0.3818, 0.3106, 0.6986], ["B", 0.8158, 0.8204, 0.6862], ["B", 0.8217, 0.9047, 0.6342], ["B", 0.5264, 0.9691, 0.7995], ["O", 0.124, 0.3098, 0.8405], ["O", 0.1211, 0.7813, 0.7287], ["O", 0.6516, 0.8163, 0.9055], ["O", 0.5437, 0.0022, 0.6851], ["O", 0.7765, 0.5955, 0.737], ["O", 0.6832, 0.54, 0.8305], ["O", 0.7213, 0.3206, 0.9671], ["B", 0.0719, 0.1797, 0.8309], ["B", 0.0356, 0.0542, 0.9339], ["O", 0.3935, 0.5647, 0.6573], ["B", 0.8303, 0.513, 0.7287], ["O", 0.6629, 0.7288, 0.7445], ["O", 0.5801, 0.1099, 0.8036], ["O", 0.3442, 0.1784, 0.9605], ["O", 0.6093, 0.6056, 0.9256], ["B", 0.5993, 0.8909, 0.8939], ["O", 0.3291, 0.1617, 0.6224], ["O", 0.7547, 0.3759, 0.7359], ["O", 0.5092, 0.8852, 0.8215], ["O", 0.6705, 0.1367, 0.7369], ["O", 0.5271, 0.627, 0.83], ["O", 0.7854, 0.0904, 0.6838], ["O", 0.3719, 0.0536, 0.6614], ["O", 0.3219, 0.0026, 0.7431], ["O", 0.7944, 0.8391, 0.6598], ["O", 0.7799, 0.6193, 0.9606], ["O", 0.8187, 0.2308, 0.6201], ["B", 0.6862, 0.18, 0.956], ["O", 0.4844, 0.0704, 0.6181], ["O", 0.7709, 0.6035, 0.6208], ["O", 0.6351, 0.1768, 0.8801], ["O", 0.3501, 0.4867, 0.9297], ["O", 0.1684, 0.083, 0.702], ["O", 0.4832, 0.6891, 0.7767], ["O", 0.9727, 0.7143, 0.8389], ["O", 0.6859, 0.2137, 0.6609], ["B", 0.2983, 0.1353, 0.9345], ["B", 0.7357, 0.2627, 0.6351], ["B", 0.6507, 0.6867, 0.8971], ["O", 0.7199, 0.2309, 0.9264], ["O", 0.1667, 0.6781, 0.9236], ["B", 0.2165, 0.895, 0.8699], ["B", 0.8461, 0.9554, 0.8417], ["B", 0.3971, 0.0894, 0.6347], ["Sc", 0.8116, 0.5773, 0.8717], ["B", 0.3841, 0.1501, 0.8849], ["O", 0.3923, 0.1543, 0.9134], ["O", 0.601, 0.4642, 0.6559], ["O", 0.1197, 0.1551, 0.806], ["O", 0.2361, 0.5119, 0.812], ["B", 0.6616, 0.1419, 0.9046], ["O", 0.4815, 0.26, 0.8696], ["B", 0.4661, 0.5787, 0.856], ["O", 0.1737, 0.7981, 0.9637], ["O", 0.2898, 0.0354, 0.8695], ["B", 0.2875, 0.7737, 0.6348]]}, "structure_after_r2scan": {"lattice_angstrom": [[9.567, 5.524, 0.0], [-9.567, 5.524, 0.0], [0.0, 0.0, 48.025]], "sites_fractional": [["Ga", 0.001, 0.4978, 0.5776], ["Ga", 0.1694, 0.832, 0.5851], ["Ga", 0.9912, 0.9954, 0.5854], ["Ga", 0.1726, 0.3284, 0.5834], ["Ga", 0.3376, 0.6673, 0.5835], ["Ga", 0.3319, 0.1679, 0.5825], ["Ga", 0.4994, 0.5143, 0.5834], ["Ga", 0.6661, 0.8352, 0.5868], ["Ga", 0.497, 0.0101, 0.5835], ["Ga", 0.6682, 0.3358, 0.5843], ["Ga", 0.8293, 0.6633, 0.5852], ["Ga", 0.8282, 0.1696, 0.5851], ["N", 0.168, 0.6657, 0.5705], ["N", 0.3278, 0.0003, 0.5697], ["N", 0.1611, 0.1577, 0.5703], ["N", 0.3276, 0.4987, 0.5689], ["N", 0.5007, 0.8411, 0.5724], ["N", 0.5015, 0.3417, 0.5727], ["N", 0.6713, 0.6737, 0.5701], ["N", 0.8319, 0.0064, 0.5708], ["N", 0.6655, 0.1714, 0.5698], ["N", 0.8348, 0.4997, 0.5702], ["N", 0.9997, 0.8291, 0.5728], ["N", 0.0039, 0.3311, 0.5717], ["Ga", 0.1685, 0.6683, 0.5295], ["Ga", 0.3326, 0.9998, 0.5297], ["Ga", 0.165, 0.1643, 0.53], ["Ga", 0.3325, 0.4998, 0.5293], ["Ga", 0.5017, 0.8353, 0.531], ["Ga", 0.5005, 0.3352, 0.5307], ["Ga", 0.6678, 0.6688, 0.5302], ["Ga", 0.8331, 0.0007, 0.5308], ["Ga", 0.6668, 0.167, 0.5299], ["Ga", 0.8321, 0.5005, 0.5294], ["Ga", 0.0, 0.833, 0.5313], ["Ga", 0.0005, 0.3307, 0.5299], ["N", 0.0, 0.5, 0.5168], ["N", 0.1667, 0.8333, 0.5168], ["N", 0.0, 0.0, 0.5168], ["N", 0.1667, 0.3333, 0.5168], ["N", 0.3333, 0.6667, 0.5168], ["N", 0.3333, 0.1667, 0.5168], ["N", 0.5, 0.5, 0.5168], ["N", 0.6667, 0.8333, 0.5168], ["N", 0.5, 0.0, 0.5168], ["N", 0.6667, 0.3333, 0.5168], ["N", 0.8333, 0.6667, 0.5168], ["N", 0.8333, 0.1667, 0.5168], ["Ga", 0.0, 0.5, 0.4761], ["Ga", 0.1667, 0.8333, 0.4761], ["Ga", 0.0, 0.0, 0.4761], ["Ga", 0.1667, 0.3333, 0.4761], ["Ga", 0.3333, 0.6667, 0.4761], ["Ga", 0.3333, 0.1667, 0.4761], ["Ga", 0.5, 0.5, 0.4761], ["Ga", 0.6667, 0.8333, 0.4761], ["Ga", 0.5, 0.0, 0.4761], ["Ga", 0.6667, 0.3333, 0.4761], ["Ga", 0.8333, 0.6667, 0.4761], ["Ga", 0.8333, 0.1667, 0.4761], ["N", 0.1667, 0.6667, 0.4627], ["N", 0.3333, 1.0, 0.4627], ["N", 0.1667, 0.1667, 0.4627], ["N", 0.3333, 0.5, 0.4627], ["N", 0.5, 0.8333, 0.4627], ["N", 0.5, 0.3333, 0.4627], ["N", 0.6667, 0.6667, 0.4627], ["N", 0.8333, 1.0, 0.4627], ["N", 0.6667, 0.1667, 0.4627], ["N", 0.8333, 0.5, 0.4627], ["N", 0.0, 0.8333, 0.4627], ["N", 1.0, 0.3333, 0.4627], ["Ga", 0.1667, 0.6667, 0.422], ["Ga", 0.3333, 1.0, 0.422], ["Ga", 0.1667, 0.1667, 0.422], ["Ga", 0.3333, 0.5, 0.422], ["Ga", 0.5, 0.8333, 0.422], ["Ga", 0.5, 0.3333, 0.422], ["Ga", 0.6667, 0.6667, 0.422], ["Ga", 0.8333, 1.0, 0.422], ["Ga", 0.6667, 0.1667, 0.422], ["Ga", 0.8333, 0.5, 0.422], ["Ga", 0.0, 0.8333, 0.422], ["Ga", 1.0, 0.3333, 0.422], ["N", 0.0, 0.5, 0.4087], ["N", 0.1667, 0.8333, 0.4087], ["N", 0.0, 0.0, 0.4087], ["N", 0.1667, 0.3333, 0.4087], ["N", 0.3333, 0.6667, 0.4087], ["N", 0.3333, 0.1667, 0.4087], ["N", 0.5, 0.5, 0.4087], ["N", 0.6667, 0.8333, 0.4087], ["N", 0.5, 0.0, 0.4087], ["N", 0.6667, 0.3333, 0.4087], ["N", 0.8333, 0.6667, 0.4087], ["N", 0.8333, 0.1667, 0.4087], ["Ga", 0.0, 0.5, 0.3679], ["Ga", 0.1667, 0.8333, 0.3679], ["Ga", 0.0, 0.0, 0.3679], ["Ga", 0.1667, 0.3333, 0.3679], ["Ga", 0.3333, 0.6667, 0.3679], ["Ga", 0.3333, 0.1667, 0.3679], ["Ga", 0.5, 0.5, 0.3679], ["Ga", 0.6667, 0.8333, 0.3679], ["Ga", 0.5, 0.0, 0.3679], ["Ga", 0.6667, 0.3333, 0.3679], ["Ga", 0.8333, 0.6667, 0.3679], ["Ga", 0.8333, 0.1667, 0.3679], ["N", 0.1667, 0.6667, 0.3546], ["N", 0.3333, 1.0, 0.3546], ["N", 0.1667, 0.1667, 0.3546], ["N", 0.3333, 0.5, 0.3546], ["N", 0.5, 0.8333, 0.3546], ["N", 0.5, 0.3333, 0.3546], ["N", 0.6667, 0.6667, 0.3546], ["N", 0.8333, 1.0, 0.3546], ["N", 0.6667, 0.1667, 0.3546], ["N", 0.8333, 0.5, 0.3546], ["N", 0.0, 0.8333, 0.3546], ["N", 1.0, 0.3333, 0.3546], ["H", 0.3333, 1.0, 0.3333], ["H", 0.1667, 0.1667, 0.3333], ["H", 0.3333, 0.5, 0.3333], ["H", 0.5, 0.8333, 0.3333], ["H", 0.6667, 0.6667, 0.3333], ["H", 0.6667, 0.1667, 0.3333], ["H", 0.8333, 0.5, 0.3333], ["H", 0.0, 0.8333, 0.3333], ["H", 1.0, 0.3333, 0.3333], ["Ga", 1.0, 0.5027, 0.9992], ["Ga", 0.169, 0.8289, 0.0004], ["Ga", 0.0012, 0.0009, 0.999], ["Ga", 0.164, 0.3324, 0.0004], ["Ga", 0.3293, 0.6602, 0.0005], ["Ga", 0.3338, 0.1663, 0.9984], ["Ga", 0.4988, 0.4971, 0.004], ["Ga", 0.6681, 0.8266, 0.0007], ["Ga", 0.5067, 0.0095, 0.9969], ["Ga", 0.6707, 0.3317, 0.0031], ["Ga", 0.8313, 0.662, 0.9995], ["Ga", 0.8308, 0.1642, 0.0012], ["N", 0.1666, 0.6627, 0.0148], ["N", 0.3353, 0.0001, 0.012], ["N", 0.1668, 0.166, 0.0127], ["N", 0.3327, 0.4963, 0.0149], ["N", 0.5005, 0.8335, 0.0105], ["N", 0.5009, 0.3304, 0.0136], ["N", 0.6683, 0.6637, 0.0151], ["N", 0.8332, 0.9967, 0.0132], ["N", 0.6673, 0.1642, 0.0158], ["N", 0.8366, 0.5032, 0.0143], ["N", 0.9994, 0.832, 0.0116], ["N", 0.9973, 0.334, 0.0128], ["Ga", 0.1663, 0.6657, 0.0544], ["Ga", 0.3345, 0.0004, 0.053], ["Ga", 0.1669, 0.1666, 0.0535], ["Ga", 0.3326, 0.4996, 0.0548], ["Ga", 0.4999, 0.8343, 0.0527], ["Ga", 0.4997, 0.332, 0.0543], ["Ga", 0.6678, 0.6669, 0.0549], ["Ga", 0.8336, 0.9998, 0.0538], ["Ga", 0.6663, 0.1654, 0.0549], ["Ga", 0.8347, 0.5012, 0.0543], ["Ga", 0.9998, 0.8332, 0.0532], ["Ga", 0.9994, 0.3341, 0.0536], ["N", 0.0, 0.5, 0.0674], ["N", 0.1667, 0.8333, 0.0674], ["N", 0.0, 0.0, 0.0674], ["N", 0.1667, 0.3333, 0.0674], ["N", 0.3333, 0.6667, 0.0674], ["N", 0.3333, 0.1667, 0.0674], ["N", 0.5, 0.5, 0.0674], ["N", 0.6667, 0.8333, 0.0674], ["N", 0.5, 0.0, 0.0674], ["N", 0.6667, 0.3333, 0.0674], ["N", 0.8333, 0.6667, 0.0674], ["N", 0.8333, 0.1667, 0.0674], ["Ga", 0.0, 0.5, 0.1082], ["Ga", 0.1667, 0.8333, 0.1082], ["Ga", 0.0, 0.0, 0.1082], ["Ga", 0.1667, 0.3333, 0.1082], ["Ga", 0.3333, 0.6667, 0.1082], ["Ga", 0.3333, 0.1667, 0.1082], ["Ga", 0.5, 0.5, 0.1082], ["Ga", 0.6667, 0.8333, 0.1082], ["Ga", 0.5, 0.0, 0.1082], ["Ga", 0.6667, 0.3333, 0.1082], ["Ga", 0.8333, 0.6667, 0.1082], ["Ga", 0.8333, 0.1667, 0.1082], ["N", 0.1667, 0.6667, 0.1215], ["N", 0.3333, 1.0, 0.1215], ["N", 0.1667, 0.1667, 0.1215], ["N", 0.3333, 0.5, 0.1215], ["N", 0.5, 0.8333, 0.1215], ["N", 0.5, 0.3333, 0.1215], ["N", 0.6667, 0.6667, 0.1215], ["N", 0.8333, 1.0, 0.1215], ["N", 0.6667, 0.1667, 0.1215], ["N", 0.8333, 0.5, 0.1215], ["N", 0.0, 0.8333, 0.1215], ["N", 1.0, 0.3333, 0.1215], ["Ga", 0.1667, 0.6667, 0.1622], ["Ga", 0.3333, 1.0, 0.1622], ["Ga", 0.1667, 0.1667, 0.1622], ["Ga", 0.3333, 0.5, 0.1622], ["Ga", 0.5, 0.8333, 0.1622], ["Ga", 0.5, 0.3333, 0.1622], ["Ga", 0.6667, 0.6667, 0.1622], ["Ga", 0.8333, 1.0, 0.1622], ["Ga", 0.6667, 0.1667, 0.1622], ["Ga", 0.8333, 0.5, 0.1622], ["Ga", 0.0, 0.8333, 0.1622], ["Ga", 1.0, 0.3333, 0.1622], ["N", 0.0, 0.5, 0.1756], ["N", 0.1667, 0.8333, 0.1756], ["N", 0.0, 0.0, 0.1756], ["N", 0.1667, 0.3333, 0.1756], ["N", 0.3333, 0.6667, 0.1756], ["N", 0.3333, 0.1667, 0.1756], ["N", 0.5, 0.5, 0.1756], ["N", 0.6667, 0.8333, 0.1756], ["N", 0.5, 0.0, 0.1756], ["N", 0.6667, 0.3333, 0.1756], ["N", 0.8333, 0.6667, 0.1756], ["N", 0.8333, 0.1667, 0.1756], ["Ga", 0.0, 0.5, 0.2163], ["Ga", 0.1667, 0.8333, 0.2163], ["Ga", 0.0, 0.0, 0.2163], ["Ga", 0.1667, 0.3333, 0.2163], ["Ga", 0.3333, 0.6667, 0.2163], ["Ga", 0.3333, 0.1667, 0.2163], ["Ga", 0.5, 0.5, 0.2163], ["Ga", 0.6667, 0.8333, 0.2163], ["Ga", 0.5, 0.0, 0.2163], ["Ga", 0.6667, 0.3333, 0.2163], ["Ga", 0.8333, 0.6667, 0.2163], ["Ga", 0.8333, 0.1667, 0.2163], ["N", 0.1667, 0.6667, 0.2296], ["N", 0.3333, 1.0, 0.2296], ["N", 0.1667, 0.1667, 0.2296], ["N", 0.3333, 0.5, 0.2296], ["N", 0.5, 0.8333, 0.2296], ["N", 0.5, 0.3333, 0.2296], ["N", 0.6667, 0.6667, 0.2296], ["N", 0.8333, 1.0, 0.2296], ["N", 0.6667, 0.1667, 0.2296], ["N", 0.8333, 0.5, 0.2296], ["N", 0.0, 0.8333, 0.2296], ["N", 1.0, 0.3333, 0.2296], ["H", 0.3333, 1.0, 0.2509], ["H", 0.1667, 0.1667, 0.2509], ["H", 0.3333, 0.5, 0.2509], ["H", 0.5, 0.8333, 0.2509], ["H", 0.6667, 0.6667, 0.2509], ["H", 0.6667, 0.1667, 0.2509], ["H", 0.8333, 0.5, 0.2509], ["H", 0.0, 0.8333, 0.2509], ["H", 1.0, 0.3333, 0.2509], ["B", 0.2422, 0.486, 0.8314], ["O", 0.0203, 0.1829, 0.7086], ["O", 0.2192, 0.8264, 0.6215], ["Sc", 0.5169, 0.0039, 0.7304], ["O", 0.2095, 0.6372, 0.7152], ["O", 0.5278, 0.8817, 0.8703], ["O", 0.082, 0.9622, 0.8129], ["Sc", 0.4965, 0.5249, 0.6868], ["B", 0.1134, 0.7679, 0.833], ["Sc", 0.7872, 0.9821, 0.9389], ["O", 0.1713, 0.0864, 0.9275], ["B", 0.2277, 0.6778, 0.8037], ["O", 0.322, 0.6789, 0.6235], ["B", 0.1002, 0.7154, 0.9067], ["O", 0.6854, 0.6874, 0.7932], ["O", 0.0074, 0.5486, 0.9606], ["O", 0.9794, 0.015, 0.9611], ["B", 0.121, 0.0685, 0.7941], ["B", 0.668, 0.4325, 0.8285], ["B", 0.2612, 0.9288, 0.7233], ["B", 0.1156, 0.679, 0.7212], ["O", 0.6648, 0.0318, 0.9084], ["O", 0.7098, 0.4324, 0.897], ["O", 0.4923, 0.6229, 0.6122], ["B", 0.976, 0.8762, 0.83], ["B", 0.043, 0.0727, 0.7054], ["O", 0.2899, 0.734, 0.7793], ["O", 0.1118, 0.6901, 0.8114], ["O", 0.7322, 0.7175, 0.7019], ["O", 0.9709, 0.14, 0.8387], ["O", 0.9622, 0.9701, 0.6229], ["B", 0.2616, 0.2415, 0.6355], ["B", 0.4288, 0.7881, 0.7688], ["B", 0.6389, 0.6426, 0.8194], ["B", 0.6917, 0.1271, 0.6775], ["B", 0.2769, 0.2227, 0.6895], ["O", 0.3421, 0.9371, 0.7016], ["O", 0.5055, 0.6045, 0.8823], ["O", 0.7051, 0.372, 0.6237], ["B", 0.7473, 0.7072, 0.731], ["O", 0.9082, 0.3104, 0.7198], ["O", 0.7138, 0.8914, 0.6226], ["O", 0.5099, 0.9467, 0.7739], ["B", 0.2625, 0.481, 0.953], ["B", 0.4103, 0.6203, 0.6337], ["O", 0.9774, 0.5847, 0.7184], ["B", 0.7905, 0.2988, 0.7322], ["B", 0.1284, 0.6715, 0.9511], ["B", 0.3461, 0.6689, 0.7211], ["O", 0.7573, 0.7166, 0.8857], ["O", 0.3306, 0.4774, 0.8499], ["O", 0.2314, 0.3195, 0.6185], ["O", 0.1681, 0.8464, 0.8952], ["B", 0.9105, 0.2049, 0.7054], ["O", 0.5293, 0.5414, 0.9659], ["B", 0.6766, 0.6586, 0.9546], ["B", 0.6997, 0.5011, 0.6366], ["O", 0.935, 0.9364, 0.706], ["B", 0.4793, 0.5332, 0.9387], ["O", 0.864, 0.8897, 0.8364], ["O", 0.6986, 0.7939, 0.9626], ["O", 0.407, 0.1707, 0.7841], ["O", 0.7971, 0.1446, 0.9632], ["O", 0.4239, 0.7926, 0.7377], ["O", 0.374, 0.846, 0.6587], ["Sc", 0.8121, 0.4689, 0.9338], ["B", 0.5319, 0.2236, 0.7977], ["B", 0.644, 0.325, 0.8753], ["O", 0.7321, 0.0003, 0.8436], ["O", 0.2278, 0.8493, 0.8481], ["O", 0.9476, 0.0484, 0.9152], ["O", 0.1733, 0.0515, 0.7694], ["O", 0.1686, 0.3542, 0.9627], ["B", 0.5901, 0.9334, 0.8452], ["O", 0.4068, 0.598, 0.7135], ["B", 0.413, 0.9702, 0.6746], ["O", 0.5903, 0.3591, 0.8064], ["O", 0.2923, 0.6074, 0.9638], ["O", 0.9598, 0.628, 0.9037], ["B", 0.6215, 0.7248, 0.7731], ["O", 0.2348, 0.2269, 0.6623], ["B", 0.3077, 0.0861, 0.7659], ["O", 0.5559, 0.0766, 0.9612], ["O", 0.7297, 0.3975, 0.8491], ["O", 0.3925, 0.3277, 0.6999], ["B", 0.8308, 0.8429, 0.6891], ["B", 0.8327, 0.9093, 0.6353], ["B", 0.5397, 0.005, 0.7998], ["O", 0.1215, 0.369, 0.824], ["O", 0.1443, 0.8112, 0.73], ["O", 0.6396, 0.8214, 0.9071], ["O", 0.5617, 0.0228, 0.6853], ["O", 0.8098, 0.6369, 0.7402], ["O", 0.6939, 0.5678, 0.8325], ["O", 0.7253, 0.3285, 0.9673], ["B", 0.0703, 0.2305, 0.821], ["B", 0.0407, 0.0551, 0.9346], ["O", 0.3976, 0.5706, 0.6586], ["B", 0.8564, 0.5479, 0.7321], ["O", 0.6847, 0.7605, 0.7472], ["O", 0.5922, 0.1457, 0.8034], ["O", 0.3555, 0.1965, 0.9614], ["O", 0.6084, 0.6107, 0.9255], ["B", 0.6059, 0.9076, 0.8938], ["O", 0.3319, 0.1709, 0.6227], ["O", 0.7737, 0.4108, 0.7389], ["O", 0.5129, 0.9217, 0.8224], ["O", 0.6834, 0.1712, 0.738], ["O", 0.5464, 0.6633, 0.8337], ["O", 0.8044, 0.1211, 0.6874], ["O", 0.3887, 0.073, 0.6616], ["O", 0.3428, 0.0352, 0.7426], ["O", 0.817, 0.8614, 0.6622], ["O", 0.7817, 0.6247, 0.9605], ["O", 0.8203, 0.237, 0.6199], ["B", 0.6921, 0.1897, 0.9557], ["O", 0.4938, 0.0883, 0.6174], ["O", 0.7828, 0.6172, 0.6215], ["O", 0.6559, 0.2006, 0.8792], ["O", 0.3497, 0.4853, 0.9307], ["O", 0.1785, 0.1017, 0.7038], ["O", 0.5035, 0.725, 0.7791], ["O", 0.9856, 0.764, 0.8407], ["O", 0.7047, 0.2367, 0.662], ["B", 0.3085, 0.1544, 0.9354], ["B", 0.7436, 0.2759, 0.6353], ["B", 0.6321, 0.691, 0.8968], ["O", 0.7315, 0.247, 0.9263], ["O", 0.1705, 0.6735, 0.9238], ["B", 0.2344, 0.9212, 0.8725], ["B", 0.8566, 0.0099, 0.8394], ["B", 0.4063, 0.1048, 0.6347], ["Sc", 0.8238, 0.6029, 0.8719], ["B", 0.4001, 0.1789, 0.8857], ["O", 0.4055, 0.1907, 0.9141], ["O", 0.6174, 0.4816, 0.6576], ["O", 0.1148, 0.1858, 0.7983], ["O", 0.2712, 0.6122, 0.8215], ["B", 0.6822, 0.1638, 0.9035], ["O", 0.5006, 0.284, 0.8699], ["B", 0.4634, 0.5837, 0.856], ["O", 0.1801, 0.7967, 0.9639], ["O", 0.3048, 0.0618, 0.8711], ["B", 0.3012, 0.7884, 0.6355]]}, "definitions": "The barrier for holes is the channel's valence edge less the insulator's, and that for electrons is the insulator's conduction edge less the channel's. By our own rule, the glass's valence edge passes over one filled level for every 20 anions, which in oxides usually puts it 0.2 to 0.7 eV under the highest, and with nitrogen can put it further. Its conduction edge passes over up to as many empty levels that are spread over fewer than ten atoms.", "run_times": ["r²SCAN and HSE06 on the channel's crystal (4 atoms): 11 s on 16 vCPUs (Intel Xeon).", "melt, quench and vibrations of the glass with PET-MAD, 6 runs (125 atoms): 2,809 to 3,180 s each on 4 vCPUs (AMD EPYC).", "r²SCAN relaxation of the glass in the DFT code, 6 runs (125 atoms): 286 to 665 s each on 16 vCPUs (AMD EPYC, Intel Xeon).", "levels of the glass in the DFT code, once with HSE06 and twice with dielectric-dependent PBE0, 6 runs (125 atoms): 244 to 574 s each on 16 vCPUs (AMD EPYC, Intel Xeon).", "melt and quench of the insulator on the channel with PET-MAD, 10 runs (312 atoms): 1,058 to 1,781 s each on 16 vCPUs (AMD EPYC).", "r²SCAN relaxation of the stack in the DFT code, 10 runs (402 atoms): 544 to 1,345 s each on 16 vCPUs (Intel Xeon)."]}